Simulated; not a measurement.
{"formula": "Bi2Te3", "space_group": "R3m", "property": "piezoelectric response", "method": {"name": "r²SCAN+rVV10, from the Berry phases and stresses of strained cells, the Born charges and the vibrations at Γ, at 0 K, with the response to a field in r²SCAN", "program": "dft", "known_error": "In our tests of r²SCAN on three crystals like wurtzite, d₃₃ was 2 to 20% from the measured one, and a soft crystal's coefficients, or those whose electrons' and atoms' parts largely cancel, can be much further off."}, "notes": ["The coefficients are the independent ones of one domain, in Voigt's notation, with x along a and y in the plane of a and b. e is for a held strain, and d for a free crystal. Both change sign in the inverted crystal.", "The remaining notes are on the crystal's structure and ground state.", "The ground state's two gaps alone don't show whether spin–orbit coupling has inverted the bands.", "Without spin–orbit coupling, the gap in r²SCAN+rVV10 of a compound of Pb, Bi or Po can be far wider than the real one, as it is in PbTe and Bi₂Te₃.", "With spin–orbit coupling a gap in r²SCAN+rVV10 is usually too narrow, unless the bands are inverted, so it needn't be nearer the real one than the gap without."], "caution": "Some of these results are doubtful; see the notes after them.", "values": {"largest_longitudinal_e_C_per_m2": 0.32, "largest_longitudinal_d_pC_per_N": 8.1, "largest_shear_d_pC_per_N": 16.0, "size_of_hydrostatic_d_pC_per_N": 4.5, "largest_longitudinal_g_mV_m_per_N": 28.8, "largest_thickness_coupling_k2_percent": 0.6, "largest_shear_thickness_coupling_k2_percent": 0.9, "largest_clamped_film_e31f_C_per_m2": 0.18, "largest_harvesting_figure_GPa": 0.11, "e_C_per_m2": {"e15": 0.24, "e22": -0.14, "e31": 0.07, "e33": 0.17}, "d_pC_per_N": {"d15": 15.1, "d22": -2.5, "d31": -0.2, "d33": 5.0}, "elastic_constants_GPa": {"C11": 58.2, "C12": 21.5, "C13": 17.1, "C33": 36.2, "C44": 14.8, "C14": 3.3}}, "structure": {"cell": {"a": 4.371, "c": 32.132}, "sites": [["Bi", "3a", 0, 0, 0], ["Bi", "3a", 0, 0, 0.13], ["Te", "3a", 0, 0, 0.2799], ["Te", "3a", 0, 0, 0.5169], ["Te", "3a", 0, 0, 0.7318]], "relaxed_in": "r²SCAN+rVV10", "starting_structure": "a calculated one from the Alexandria database"}, "ground_state": {"method": "r²SCAN+rVV10", "program": "dft", "energy_above_hull_meV_per_atom": 10, "magnetic_order": "none"}, "notes_on_the_results": {"notes": ["The longitudinal e is largest in size along (x, y, z) = (0.00, −0.83, 0.56), at +0.32 C/m². Of that, +0.17 comes from the electrons with the atoms held, and +0.15 from the atoms' shifts, to which the vibration at 77 cm⁻¹ (64% Te and 36% Bi, by kinetic energy) gives +0.37.", "A plate's most nearly longitudinal thickness vibration has a coupling k² of up to 0.6%, with the plate's normal along (x, y, z) = (0.00, −0.55, 0.83). Along it, the static permittivity with the cell held is 29.0, and the stiffness against stretching is 45 GPa. A shear thickness vibration's k² is up to 0.9%, with the normal along (x, y, z) = (0.00, 0.98, 0.20). Its motion is along (x, y, z) = (0.00, −0.08, 1.00), with an e of 0.24 C/m² in size and a stiffness at zero field of 15.4 GPa. The static permittivity along that normal is 49.8.", "In a film that its substrate holds in the plane, the transverse coefficient e₃₁,f, which is the charge on its faces for a stretch in the plane, is up to 0.18 C/m² in size, with the film's normal along (x, y, z) = (0.00, 0.67, 0.74). With that normal, e₃₁,f is −0.18 C/m² for a stretch along (x, y, z) = (0.00, 0.74, −0.67), against +0.04 for one across that. Of the −0.18, −0.06 comes from the electrons with the atoms held, and −0.12 from the atoms' shifts, to which the vibration at 77 cm⁻¹ (64% Te and 36% Bi, by kinetic energy) gives −0.18. The harvesting figure e₃₁,f²/ε is up to 0.11 GPa, with the normal along (x, y, z) = (0.00, 0.61, 0.79), where the film's relative permittivity is 31.3.", "In size, the largest longitudinal d is 8.1 pC/N, along (x, y, z) = (0.00, −0.79, 0.61). The largest voltage coefficient g of a plate with electrodes on its faces, which is d over the free crystal's permittivity, both along its normal, is 28.8 mV m/N, along c. The largest shear coefficient of any cut is 16.0 pC/N in size, with the field along a, and the shear in a plane that contains the field. The hydrostatic coefficient, which is the polarisation that an equal pressure on all sides gives, is 4.5 pC/N in size. For a field along the polar axis, in whichever sense gives the larger result, the least of the three principal strain coefficients is −0.2 pC/N. That is no further from zero than its error of 0.8 pC/N, so its sign isn't settled.", "A run warned that its k-mesh is coarse for the Berry phase, since the states at two neighbouring points overlap by only 0.75. So e and the figures that follow from it may be off, by an amount that we haven't tested.", "Spin–orbit coupling more than halves the gap in r²SCAN+rVV10, so these values, which leave it out, may be far off.", "The remaining notes are on the crystal's structure and ground state.", "The crystal lies 10 meV per atom above another structure of this formula, a measured one (COD 9012064) in space group R-3m."]}, "run_times": {"this_property": ["r²SCAN+rVV10 finite-difference Γ-point phonons with their ground state (5 atoms, 338 k-points): 49 s on 16 vCPUs (AMD EPYC).", "r²SCAN DFPT permittivity and Born charges with their ground state (5 atoms, 338 k-points, further k-points of its own for the field's response): 47 s on 16 vCPUs (AMD EPYC).", "r²SCAN+rVV10 single point with Berry-phase polarisation, 5 runs (5 atoms, 11×11×11 k-mesh): 17 to 48 s each on 16 vCPUs (AMD EPYC), summing to 2.4 min.", "Together these used 64 vCPU-minutes."]}}